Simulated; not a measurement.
{"title": "F• breaking the Ge–Ge back bond of (*Ge)₃GeF, on Ge(111), with one H on each top Ge atom", "sort": "a radical's attack on a back bond", "process": "chemical etching, by neutral molecules or atoms in a vacuum, with no ions, light or solvent", "equation": "(*Ge)₃GeF + F(g) → (*Ge)₂GeF₂ + *Ge•", "notation": "A star marks an atom that is bound to the rest of the solid, a dot a dangling bond, and (g) one molecule or atom in the gas.", "surface": "Ge(111), with one H on each top Ge atom. On the reacting Ge atom, F took the place of H.", "molecules": ["F, fluorine atom"], "series": [{"series": "A radical breaks one of a surface atom's bonds (the etchant: F; the atom's end groups: F; the atom's bonds to the solid: 3; the atom that the radical attacks: the reacting one; the kind of bond: one to the solid)", "what_changes": "the surface and its site, and where an atom has unlike bonds the one that breaks", "here": "Ge(111), with one H on each top Ge atom; site 1; (*Ge)₃GeF; bond to *Ge (a back bond)"}, {"series": "A radical breaks one of a surface atom's bonds (the etchant: F; the surface: Ge(111), with one H on each top Ge atom; the site: 1; the atom's end groups at first: F; the atom that the radical attacks: the reacting one; the kind of bond: one to the solid; the earlier steps' gas: HF)", "what_changes": "the number of earlier steps on that atom", "here": "0, (*Ge)₃GeF, bond to *Ge (a back bond)"}, {"series": "A radical breaks one of a surface atom's bonds (the etchant: X; the surface: Ge(111), with one H on each top Ge atom; the site: 1; the bond: to *Ge (a back bond); the atom's end groups: X; the atom's bonds to the solid: 3; the atom that the radical attacks: the reacting one)", "what_changes": "the halogen X", "here": "F"}], "method": {"slab": "The slab was cut from the bulk crystal, with 3 bilayers and an H-capped back. The lowest bilayer and its H are held. For this record DFT relaxed all but the 27 held atoms of the slab's 72 (Ge₅₄H₁₇F), in a periodic cell of 12.00 by 12.00 Å at 120° (1.25 nm²) that is 27.5 Å high.", "dft": "Plane-wave PAW DFT, with a cutoff of 570 eV (around which the plane waves fade out), a 2×2 mesh of k-points shifted from Γ by 0.5 and 0.5 of a step, Gaussian smearing of 0.01 eV and a dipole correction. Each gas is one molecule in a box, at the same cutoff. Structures were converged on r²SCAN+rVV10's own forces, to 0.03 eV/Å unless a doubt says otherwise, by our optimiser, in which a learned potential only chooses the next point. Each energy is then a single point with a search for lower electronic states, magnetic ones included. The values in HSE06-D3(BJ), rev-vdW-DF2 and RPBE are such single points on r²SCAN+rVV10's structures, and not those methods' own minima or saddles. RPBE has no dispersion term, so can put a state that dispersion binds, as it does a large adsorbed molecule, far too high.", "search": "Paths were searched with the potential PET-MAD (PET-MAD-S 1.6, learned from r²SCAN without spin), with D3(BJ) added. From 3 choices of reacting atoms it relaxed 80 poses with the bonds half made, tried to climb from 6 of them to saddles, and drove the bonds from 26 other starts, and found 2 paths, repeats included. 2 of the lowest paths were then tried in DFT. The record gives one that runs downhill from the gas if there is one, and otherwise the lowest, preferring those without side reactions. A lower path, or another reaction altogether, may exist. Any barrier between the gas and the path's start wasn't searched for in DFT. Beside those counts, a second search from 25 new starts, with another learned potential, offered DFT no further path. Paths that begin after some other reaction were refused. That was so for 10 of the first search's tries, so another reaction may come first. The lowest product was also sought by a second search, from new starts. Products with no other broken bond were also sought from every side of the bond. In a further try DFT led the etchant to the bond along 5 open lines, which PET-MAD had helped to choose. On a line, one of the etchant's atoms was held near points 0.2 Å apart while the rest relaxed roughly, and was then let go. Saddles were sought freely from the humps of any line that ended as asked. Of 5 starts, 1 gave the step's new bonds with no other change, and 4 took the etchant to another atom or bond. That gave no whole path that could be used.", "warnings": "The optimiser's points go through the program's interface for dynamics, which can warn of a trajectory's energy whenever the search jumps to an unrelated structure. A real change of electronic state at a given structure shows against its single point, and is then listed as a doubt."}, "known_errors": ["For five abstractions of H from silanes and germane by H or Br atoms in the gas, whose measured activation energies are 0.03 to 0.22 eV, r²SCAN+rVV10 and HSE06-D3(BJ) gave no barrier, and CCSD(T) on r²SCAN+rVV10's paths was 67% too low, so all missed our mark. The highest step of one atom's removal didn't predict the measured activation energies of eight whole etches of Si and SiO₂, and missed our mark. Three of those, all by halogens or their atoms, had a stage for which no path to a stable product was found, and the other five were off by 0.8 eV on average (about 80%).", "In a random 44 steps with a whole barrier, a harder search from another seed moved that by a mean 0.04 eV (3%), and lowered no highest saddle by over 0.05 eV, but in two it found only a barrier 0.3 or 0.5 eV (5 or 48%) higher. Of eight with a partial or stray path, it lowered one by 1.05 eV (75% of those barriers' mean). Of 11 with no barrier, it gave a saddle in one. ", "Energies are electronic ones, extrapolated to no smearing, with no zero-point, thermal or entropy terms and no spin–orbit coupling. They hold for this slab and coverage, and the slab's size wasn't varied for this case."], "doubts": ["Semilocal DFT spreads an unpaired electron too widely, which usually lowers a radical's barriers, and can remove them.", "Some of these results are doubtful; see the notes after them."], "reacting_bonds": {"mechanism_searched": "The radical binds to the reacting Ge atom, and the bond parts. An attack on the bond's other atom is another step.", "site_and_mechanism": "directly", "bonds_to_form": ["Ge46–F73"], "bonds_to_break": ["Ge46–Ge37"]}, "outcome": "No stable product was found. The atoms were dragged into the product's bonding, and fell out of it when they were let go.", "values": [{"quantity": "barrier", "definition": "No saddle was found, in r²SCAN+rVV10. The other methods didn't test that.", "eV": null}], "states": {"about": "All of these are r²SCAN+rVV10's, unless a key names another method. An atom's number is its place in the cell, and a bonded neighbour is any atom within about 1.3 times the sum of the covalent radii, which at a saddle can be a mere contact. Energies count from the surface before the step, with any arriving gas far away. Stiff vibrations are the harmonic ones above 1300 cm⁻¹, of the atoms around the reacting bonds alone. Bader's charges are left out where their basins were doubtful, and on a slab with covalent bonds between like atoms, where their signs can mislead. Löwdin's are on another scale, and are too positive by the electrons that their orbitals miss, as their mean shows. Atoms' moments are Hirshfeld's. A slab's gap and edges are those of the whole thin slab at its k-points, surface states and underside included, so they aren't the material's own. Those points omit Γ, so they can overstate even the slab's gap, and serve only to compare states. The dipole is the whole cell's, and is positive where its positive end is on top.", "in_order": [{"state": "the surface before the step", "is": "a minimum", "lengths_Å": {"Ge46–Ge37": 2.44}, "stiff_vibrations_per_cm": [2050, 2053], "bonded_neighbours_Å": {"Ge37": "Ge47 2.43, Ge52 2.43, Ge46 2.44, Ge28 2.44", "Ge46": "F72 1.77, Ge40 2.44, Ge39 2.44, Ge37 2.44"}, "loewdin_charges_e": {"Ge37": -0.01, "Ge46": 0.59, "mean of all atoms": 0.03}, "gap_eV": {"r²SCAN+rVV10": 1.48, "HSE06-D3(BJ)": 1.82}, "band_edges_from_the_vacuum_eV": {"r²SCAN+rVV10": {"highest_filled": -4.98, "lowest_empty": -3.5}, "HSE06-D3(BJ)": {"highest_filled": -5.16, "lowest_empty": -3.34}}, "dipole_e_Å": -0.2}, {"state": "the arriving gas", "is": "an atom of F", "bonded_neighbours_Å": {"F73": "none"}, "loewdin_charges_e": {"F73": 0.0, "mean of all atoms": 0.0}, "moments_muB": {"molecule": 1.0, "F73": 1.0}}, {"state": "the path's start", "is": "a minimum", "energy_eV": -3.07, "lengths_Å": {"Ge46–F73": 1.83, "Ge46–Ge37": 2.59}, "stiff_vibrations_per_cm": [2057, 2060], "bonded_neighbours_Å": {"Ge37": "Ge28 2.44, Ge47 2.45, Ge52 2.45, Ge46 2.59", "Ge46": "F72 1.77, F73 1.83, Ge39 2.47, Ge40 2.47, Ge37 2.59", "F73": "Ge46 1.83"}, "loewdin_charges_e": {"Ge37": -0.05, "Ge46": 0.91, "F73": -0.53, "mean of all atoms": 0.03}, "gap_eV": {"r²SCAN+rVV10": 0.0, "HSE06-D3(BJ)": 0.0}, "dipole_e_Å": -0.55}, {"state": "the path's end", "is": "no minimum, but the point to which the atoms were dragged", "energy_eV": -2.96, "lengths_Å": {"Ge46–F73": 1.78, "Ge46–Ge37": 3.11}}]}, "structures": {"about": "Positions in Å of the reacting groups and the atoms that hold them, with the vacuum along +z. The minima and saddles are r²SCAN+rVV10's. The slab is periodic in its plane, so two bonded atoms may be printed a cell apart.", "the path's start": "Ge28 2.00 8.08 11.65; Ge37 2.19 7.97 14.08; Ge39 4.01 4.57 14.09; Ge40 6.05 8.09 14.09; Ge46 4.23 6.79 15.16; Ge47 2.02 10.30 14.82; Ge52 0.09 6.96 14.82; F72 3.35 7.30 16.62; F73 5.49 6.07 16.27"}, "notes_on_the_results": {"doubts": ["One of the potential's lowest adsorbed complexes reacted as DFT relaxed it, by this step or another, so there may be a way with no barrier.", "In the path's start the total moment doesn't fit the number of electrons, since levels are partly filled over the k-points. That is no true spin state of one reacting site.", "The program warned of the electronic state or energy of the path's end (changed spin)."]}, "run_times": ["r²SCAN+rVV10 relaxation, with the learned potential PET-MAD choosing the steps, 5 runs (72 to 73 atoms): 50 to 2,593 s each on 16 vCPUs (AMD EPYC, Intel Xeon).", "r²SCAN+rVV10 single point, with a search for lower electronic states, 7 runs (72 to 73 atoms): 104 to 779 s each on 16 vCPUs (AMD EPYC, AMD EPYC 9755, Intel Xeon).", "search for the step's paths with the learned potential PET-MAD and D3(BJ) (73 atoms): 3,622 s on 16 vCPUs (AMD EPYC).", "starts for a second search with the learned potential PET-MAD and D3(BJ) (73 atoms): 162 s on 8 vCPUs (AMD EPYC).", "searches for saddles and their ends with a learned potential, and not DFT (73 atoms): 93 s on one shared H100.", "r²SCAN+rVV10 relaxation of a molecule in the DFT code, with the learned potential PET-MAD choosing the steps (1 atoms): 19 s on 8 vCPUs (AMD EPYC).", "r²SCAN+rVV10 single point of a molecule in the DFT code, with a search for lower electronic states (1 atoms): 22 s on 8 vCPUs (AMD EPYC).", "r²SCAN+rVV10 search for saddles and their ends in the DFT code, with the learned potential PET-MAD choosing the steps, 2 runs (73 atoms): 3,033 to 7,315 s each on 16 vCPUs (Intel Xeon).", "search for the lowest product with the learned potential PET-MAD and D3(BJ) (73 atoms): 103 s on 16 vCPUs (AMD EPYC).", "first guesses at the step's saddles with the learned potential PET-MAD and D3(BJ) (73 atoms): 148 s on 16 vCPUs (AMD EPYC).", "relaxations with a learned potential, and not DFT (73 atoms): 10 s on one shared H100.", "rev-vdW-DF2 single point of a molecule in the DFT code, with a search for lower electronic states (1 atoms): 17 s on 8 vCPUs (AMD EPYC).", "RPBE single point of a molecule in the DFT code, with a search for lower electronic states (1 atoms): 8 s on 8 vCPUs (AMD EPYC).", "HSE06-D3(BJ) single point of a molecule in the DFT code, with a search for lower electronic states (1 atoms): 10 s on 8 vCPUs (AMD EPYC).", "rev-vdW-DF2 single point, with a search for lower electronic states, 2 runs (72 to 73 atoms): 72 to 200 s each on 16 vCPUs (AMD EPYC, Intel Xeon).", "RPBE single point, with a search for lower electronic states, 2 runs (72 to 73 atoms): 98 to 229 s each on 16 vCPUs (Intel Xeon).", "HSE06-D3(BJ) single point, with a search for lower electronic states (72 atoms): 955 s on 16 vCPUs (AMD EPYC).", "HSE06-D3(BJ) single point, with a search for lower electronic states (73 atoms): 23 s on one H100.", "r²SCAN+rVV10 force constants by finite differences in the DFT code (1 atoms): 24 s on 8 vCPUs (AMD EPYC).", "r²SCAN+rVV10 force constants by finite differences in the DFT code, 2 runs (72 to 73 atoms): 2,051 to 2,952 s each on 16 vCPUs (AMD EPYC, Intel Xeon).", "search for open lines to the bond with the learned potential PET-MAD and D3(BJ) (73 atoms): 469 s on 16 vCPUs (AMD EPYC).", "r²SCAN+rVV10 search for a direct attack in the DFT code, with the learned potential PET-MAD choosing the steps, 5 runs (73 atoms): 1,647 to 3,463 s each on 16 vCPUs (AMD EPYC, Intel Xeon).", "search for an intact product with the learned potential PET-MAD and D3(BJ) (73 atoms): 263 s on 16 vCPUs (AMD EPYC)."]}